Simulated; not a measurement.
{"formula": "Sc5Pt4Sn", "space_group": "P4/mmm", "property": "orbital make-up of the electronic states", "method": {"name": "r²SCAN, with Löwdin's projections of the states", "program": "our DFT code", "known_error": "In our tests on 61 crystals, our DFT code and VASP agreed within 0.05 eV on a centre and 1 point on a share nine times in ten, but another choice of orbitals often changes a share by 10 to 60% of itself, and typically moves a centre by 0.1 eV, or by 0.3 for an early metal's d and 0.7 for a metal's p."}, "notes": ["Our DFT code projects the states on free atoms' orbitals, made orthogonal by Löwdin's method, and our own script averages over energy, so counts and shares are approximate.", "A shell's centre is the mean energy of the middle 80% of its filled states, over all its element's atoms, and its marks are the means around their 10% and 90% points. Its count includes its share of the bonds, so a formally empty shell has one too.", "Energies are from the Fermi level, and states are counted down to −12 eV, or −17 for Sc 3d, Sn 5s and Sn 5p. A shell may have gaps between its marks, so its centre is a mean and needn't be a level. Weight in a distant band can pull a mark far out, and the centre too.", "Densities of states are of both spins, and are converged to about 5%, except beside narrow peaks and in dips. Those at the Fermi level are averaged over about 0.1 eV, so beside a steep edge they take in its tail.", "The rest of the states lies in shells that aren't named, such as most elements' outer s, or in no orbital, as between the atoms. Most metals' empty p shells aren't projected on, so their neighbours' counts and shares take in part of that weight.", "The d shell of Sc is wide enough to take in part of the neighbours' states, so its weight in the filled states and at the Fermi level can be too high.", "These states are calculated without spin–orbit coupling, which would split Pt 5d and Sn 5p."], "structure": {"cell": {"a": 3.277, "c": 17.481}, "sites": [["Sc", "1a", 0, 0, 0], ["Sc", "2g", 0, 0, 0.187], ["Sc", "2g", 0, 0, 0.3747], ["Pt", "2h", 0.5, 0.5, 0.0926], ["Pt", "2h", 0.5, 0.5, 0.28], ["Sn", "1d", 0.5, 0.5, 0.5]], "relaxed_in": "r²SCAN", "starting_structure": "a calculated one from the Alexandria database"}, "values": {"filled_shells": {"Sc 3d": {"electrons_per_atom": 1.8, "centre_eV": -2.88, "lower_mark_eV": -5.3, "upper_mark_eV": -0.3}, "Pt 5d": {"electrons_per_atom": 9.0, "centre_eV": -3.88, "lower_mark_eV": -5.0, "upper_mark_eV": -2.4}, "Sn 5s": {"electrons_per_atom": 1.5, "centre_eV": -7.76, "lower_mark_eV": -9.9, "upper_mark_eV": -3.2}, "Sn 5p": {"electrons_per_atom": 3.1, "centre_eV": -3.07, "lower_mark_eV": -6.5, "upper_mark_eV": -1.0}}, "states_at_the_fermi_level_per_eV_per_atom": 0.56, "mean_states_per_eV_per_atom_in_ranges_from_the_fermi_level": {"−1.5 to 0 eV": 0.44, "−0.3 to 0 eV": 0.52, "0 to 0.3 eV": 0.64, "0 to 1.5 eV": 1.11}, "shares_at_the_fermi_level_percent": {"Sc 3d": 55, "Pt 5d": 16, "Sn 5p": 4, "Sn 5s": 1, "the rest": 24}, "states_at_the_fermi_level_per_eV_per_atom_of_its_element": {"Sc 3d": 0.61, "Pt 5d": 0.22, "Sn 5s": 0.071, "Sn 5p": 0.22}}, "ground_state": {"method": "r²SCAN", "program": "our DFT code", "energy_above_hull_meV_per_atom": 55, "magnetic_order": "none"}, "notes_on_the_results": {"notes": ["Within 1.5 eV of the Fermi level the density of states, per eV and atom and averaged over about 0.1 eV, is highest (1.87) at +1.45 eV. Within 1.5 eV of the Fermi level it is lowest (0.35) at −1.15 eV."]}, "run_times": {"this_property": ["Our DFT code, r²SCAN single point with density of states (10 atoms, 363 k-points, 1,600-point k-mesh for the density of states): 16 s on 16 vCPUs (AMD EPYC)."]}}